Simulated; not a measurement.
{"formula": "GeSi2S6", "space_group": "C2/c", "property": "effective masses", "method": {"name": "r²SCAN without spin–orbit coupling or phonons, as the bare bands' conductivity masses, averaged over each edge's carriers at 300 K", "program": "The DFT code and BoltzTraP2 26.3.1", "known_error": "In our tests against HSE06 with spin–orbit coupling, r²SCAN's mean masses were 8% off for the electrons of 12 semiconductors and 13% off for the holes of nine, which were mostly too light."}, "notes": ["A carrier's mass is the harmonic mean over directions.", "The distance to the next band is the least at one k-point, among the states within 0.1 eV of the edge.", "Coordinates of k are in the reciprocal axes of the conventional cell.", "The remaining notes are on the crystal's structure and ground state.", "The gap in r²SCAN is typically 20 to 30% too narrow, by our tests."], "values": {"electron_mass_mₑ": 0.69, "electron_masses_by_direction_mₑ": {"at 16° from the normal to the bc plane": 0.4, "along b": 0.88, "at 16° from c": 1.4}, "electron_density_of_states_mass_mₑ": 0.73, "effective_density_of_conduction_states_at_300_K_per_cm3": 1.6e+19, "conduction_bottom_at": "zone-boundary point k = (0, 1, 0)", "distance_to_the_next_conduction_band_eV": 0.89, "hole_mass_mₑ": 1.2, "hole_masses_by_direction_mₑ": {"at 3° from the normal to the bc plane": 0.8, "along b": 0.95, "at 3° from c": 4.1}, "hole_density_of_states_mass_mₑ": 1.4, "effective_density_of_valence_states_at_300_K_per_cm3": 4.1e+19, "valence_top_at": "zone-boundary point k = (0, 1, 0)", "distance_to_the_next_valence_band_eV": 0.35}, "structure": {"cell": {"a": 12.438, "b": 12.749, "c": 5.824, "beta": 116.71}, "sites": [["Ge", "4e", 0, 0.2118, 0.25], ["Si", "8f", 0.2203, 0.4191, 0.3531], ["S", "8f", 0.0993, 0.1031, 0.5835], ["S", "8f", 0.1194, 0.2913, 0.1137], ["S", "8f", 0.1698, 0.4324, 0.6561]], "relaxed_in": "r²SCAN", "starting_structure": "a calculated one from the Alexandria database"}, "ground_state": {"method": "r²SCAN", "program": "dft", "energy_above_hull_meV_per_atom": 64, "magnetic_order": "none"}, "run_times": {"this_property": ["r²SCAN single point with band energies, 5 runs (18 atoms, 24 k-points): from 9 s (bands at 46 k-points) to 22 s (bands at 320 k-points) on 16 vCPUs (AMD EPYC), summing to 86 s.", "BoltzTraP2, band interpolation and Boltzmann transport (18 atoms, 3 bands, 563 irreducible k-points): 4 s on 4 vCPUs (Intel Xeon).", "Together these used 23 vCPU-minutes."]}}